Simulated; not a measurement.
{"formula": "BaGe6", "space_group": "Cmcm", "property": "optical response and colour of a metal", "method": {"name": "r²SCAN", "program": "dft", "known_error": "In our tests on 21 metals, its reflectance near 633 nm missed the measured one by 4 percentage points in the median, but by 19 to 28 in copper, TiN and AuAl₂, and in an earlier test by 38 in VN."}, "notes": ["The spectrum is that of independent particles, without local fields or spin–orbit coupling. The free electrons' damping isn't calculated, but taken as 0.1 eV. The transitions between bands are smeared by 0.1 eV, and their lifetimes, which would smooth peaks and dips, are left out.", "A reflectance is a flat surface's at normal incidence, and the colour is that of its mirror reflection in daylight. They and ε are means over polarisations. The film is free-standing and has that mean ε, and the sunlight is AM1.5G. The sphere is far smaller than the wavelength, and a value for a range is a mean over photon energy.", "The lowest plasmon is taken as the first energy at which ε₁ rises through zero with an ε₂ under 2, or under 5 if that zero is sharp. The strongest peak of energy loss can lie far higher. Over 8 eV ε₁ often grazes zero, so the plasmon can be many eV wide, and another zero could have counted. Its energy hasn't been tested against measurement."], "caution": "Some of these results are doubtful; see the notes after them.", "structure": {"cell": {"a": 4.766, "b": 10.827, "c": 12.526}, "sites": [["Ba", "4c", 0, 0.2281, 0.25], ["Ge", "8f", 0, 0.0564, 0.6474], ["Ge", "8f", 0, 0.2515, 0.5374], ["Ge", "8f", 0, 0.4762, 0.5987]], "relaxed_in": "r²SCAN", "starting_structure": "a measured one from the Crystallography Open Database"}, "values": {"unscreened_plasma_energy_of_free_electrons_eV": 4.44, "least_unscreened_plasma_energy_over_polarisations_eV": 1.73, "polarisation_of_plasmon_and_onset": "along a", "lowest_plasmon_eV": 12.96, "interband_onset_eV": null, "reflectance_percent": {"450 nm": 58, "550 nm": 54, "633 nm": 53, "650 nm": 53}, "permittivity_at_633_nm": {"ε1": 15, "ε2": 22}, "interband_ε2": {"0.5 eV": 20, "0.75 eV": 9.5, "1 eV": 11, "1.25 eV": 10, "1.5 eV": 11, "2 eV": 22, "3 eV": 25, "5 eV": 8.4}, "colour_CIELAB": {"L*": 78, "a*": -1, "b*": -4, "C*": 4}, "sunlight_absorbed_by_an_opaque_piece_percent": 46, "daylight_through_a_10_nm_film_percent": 17, "width_of_hyperbolic_range_eV": 0.55, "absorption_of_a_small_sphere_in_water_um2_per_um3": {"400 to 700 nm": 8.0, "700 to 1350 nm": 3.5}, "mean_interband_ε2_from_800_to_2500_nm": 11}, "ground_state": {"method": "r²SCAN", "program": "dft", "energy_above_hull_meV_per_atom": 91, "magnetic_order": "none"}, "notes_on_the_results": {"notes": ["The free electrons' plasma energy is 4.44 eV (7.3 along a, 1.8 along b and 1.7 along c). The plasmon is given for light polarised along a, where the crystal conducts best. That polarisation's ε₁ first rises through zero at 1.51 eV, but with an ε₂ of 16 that is too damped to count as a plasmon. The lowest zero that is sharp, or has little loss, is the plasmon at 12.96 eV.", "Up to 8 eV, the mean ε₂ of the transitions between bands has a local peak of 28 at 2.6 eV. For light polarised along a, the ε₂ of the transitions between bands is already over 1 at 0.3 eV, the lowest energy that is looked at, so no onset is given. A clear window, in which it stays under 1 just above the plasmon, is looked for only where the plasmon lies under 5 eV.", "At 633 nm, depending on the polarisation, it reflects 56% along a, 55% along b and 47% along c, a contrast of 9 points.", "Between 0.5 and 5 eV, a small sphere of it in water absorbs with its most prominent peak at 1.45 eV, where its cross-section for each volume is 4.9 μm² per μm³ and ε is −3.5 + 14i for the polarisation that absorbs most. By 5 eV that cross-section has risen further, to 51. The sphere's plasmon needs ε₁ near −3.5 and a small ε₂.", "From 0.70 eV to 1.25 eV the crystal is hyperbolic: ε₁ is negative for one polarisation and positive for another, and in both larger in size than ε₂. The loss matters least at 0.92 eV, where ε is −40 + 18i along a, 18 + 12i along b and 14 + 6.4i along c. Its lower end is set by the positive ε₁, and just beyond it ε is 13 + 13i along b. Its upper end is set by the negative ε₁, and just beyond it ε is −16 + 16i along a.", "Its free electrons move almost only along one direction. Such a metal often opens a gap by a Peierls distortion, which needs a larger cell or less symmetry than the relaxation allows."]}, "run_times": {"this_property": ["r²SCAN single point with independent-particle optics (14 atoms, 192 k-points, 101 empty bands): 36 min on 4 vCPUs (AMD EPYC)."]}}